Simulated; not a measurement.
{"formula": "EuS", "space_group": "Fm-3m", "property": "sound speeds, the Debye temperature, and rough estimates of the thermal conductivity", "method": {"name": "Christoffel's equation for sound, starting from the crystal as relaxed in LDA", "program": "dft", "run_in": "LDA", "by_quantity": ["Debye temperature, longitudinal speed of sound, transverse speed of sound: LDA, from the elastic constants"], "in_general": "The elastic constants, from strained cells in the ground state's own method, give the speeds and the Debye temperature. Cahill's model gives the conductivity of a glass, and Slack's formula a rough one for the crystal, with no scattering calculated and the anharmonicity guessed from Poisson's ratio. In our test on 51 measured crystals, with r²SCAN's elastic constants, Slack's was typically off by a factor of 2.6, either way. The ground state's own program gives the stresses. Our own scripts fit the elastic constants to them, and apply the published formulas.", "caveats": ["The ground state's runs didn't search the filling of the open d or f shell, so a state of lower energy, perhaps with a gap, may have been missed."]}, "values": {"longitudinal_sound_speed_of_a_polycrystal_in_km/s": 4.43, "shear_sound_speed_of_a_polycrystal_in_km/s": 2.68, "Debye_mean_of_the_sound_speeds_in_km/s": 2.88, "highest_sound_speed_in_any_direction_in_km/s": 5.25, "lowest_sound_speed_in_any_direction_in_km/s": 2.17, "acoustic_impedance_of_a_polycrystal_in_MRayl": 30.0, "Debye_temperature_from_the_elastic_constants_in_K": 303, "least_lattice_thermal_conductivity_at_300_K_by_Cahill's_model_in_W/(m_K)": 0.64, "lattice_thermal_conductivity_at_300_K_by_Slack's_formula_in_W/(m_K)": null}, "structure": {"cell": {"a": 5.654}, "sites": [["Eu", "4a", 0, 0, 0], ["S", "4b", 0.5, 0.5, 0.5]], "relaxed_in": "LDA", "starting_structure": "a measured one from the Crystallography Open Database"}, "notes_on_the_results": {"notes": ["Sound, from the elastic constants by the DFT code's LDA: in a polycrystal 4.43 km/s lengthwise and 2.68 in shear, from a bulk modulus of 68.0 GPa, a shear modulus of 48.6 GPa and a density of 6.76 g/cm³. Its acoustic impedance is 30.0 MRayl.", "The three waves' speeds in km/s are 5.25, 2.17 and 2.17 along a. Over all directions they range from 2.17 to 5.25.", "Debye temperature: 303 K, from a mean speed of 2.88 km/s, which is over the single crystal's directions and weights the slowest waves most.", "Cahill's model gives 0.64 W/(m K) at 300 K for the conductivity that its lattice would have as a glass, which is roughly the least that it could have.", "In LDA it is a metal, whose electrons carry and scatter heat, so Slack's estimate is left out."]}, "run_times": {"this_calculation": ["LDA relaxation in a fixed cell for the elastic constants, 2 runs (2 atoms, 21×21×21 k-mesh, spin-polarised, 1 step): 17 to 18 s each on 16 vCPUs (Intel Xeon).", "LDA relaxation in a fixed cell for the elastic constants (2 atoms, 21×21×21 k-mesh, spin-polarised, 1 step): 14 s on 4 vCPUs (Intel Xeon).", "Together these used 10 vCPU-minutes."]}}